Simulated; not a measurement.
{"material": "amorphous SiO₂/largely crystalline HfO₂ with an oxide layer of 75% Ti and 25% Y", "family": "dipole layers between amorphous silica and largely crystalline hafnia", "design": {"dopant": "Ti", "codopant": "Y", "share": 25}, "added_cations_1e14_per_cm2": {"Ti": 5.44, "Y": 1.81}, "method": "Learned potentials made this structure. NEP89 quenched the two films, and PET-MAD relaxed them, and then, with every mass set to 25 u, melted the middle of the stack at 5000 K, held it at 3200 K for 4.5 ps, cooled it to 1400 K in 9 ps and then to 100 K, and relaxed it. r²SCAN at 500 eV (PAW, Γ point, dipole correction) then relaxed it for up to 12 steps, towards 0.12 eV/Å. Atoms tagged 0 stayed where the potentials put them, and those tagged 2 moved as one body. The undoped stacks' and crystalline oxides' values were calculated beforehand in the DFT code, with the same PAW files. A threshold shift is the vacuum step of a blank, which is the same stack with a layer of HfO₂, less this stack's.", "check_against_measurements": "This method missed its check: for six elements, differences between mean shifts were 0.32 V off, where 0.25 was allowed and predicting no change gives 0.44. That supports a large change's direction, and not its size. The other quantities are unchecked. Measured with Ti alone, in other stacks: about +0.25 V for 1 nm of its oxide (Maeng et al., Applied Physics Letters 96, 082905, 2010). Measured with Y alone, in other stacks: −0.14 V for 0.1 nm of its oxide, and −0.22 V for 0.7 nm (Zheng et al., IEEE Transactions on Electron Devices, 2022).", "limits": "There is no silicon channel, gate metal or fixed charge, and the layer was put at the interface by hand. The potentials have no explicit long-range electrostatics. PET-MAD's energies favour large dipoles more than r²SCAN's do, so it probably exaggerates differences between layers. The slab's free faces can set its gap. The melt's height is fixed by an assumed volume for each oxide, which the added thickness mostly repeats.", "note": "This is one small glass. Its step scatters from glass to glass by 0.6 to 1.2 V, depending on the layer, so only the mean of many is a prediction. A state's shares are as the DFT code divides it among the atoms, and another division would give other shares.", "zero_of_the_shifts": "The blank only adds HfO₂ to HfO₂, which should shift nothing, yet its vacuum step lies 0.26 ± 0.05 V from that of the stack with no layer, for an unknown cause. So the zero of these shifts is unsure by about that much, and those from the blank were mostly more negative than the measured ones. This layer's mean shift is negative from the blank and positive from the stack with no layer, so the calculation doesn't show which way it moves a threshold.", "threshold_shift_of_all_cells_V": {"mean": -0.105, "standard_error": 0.063, "cells": 127, "mean_from_the_stack_with_no_layer": 0.158}, "r2SCAN": {"vacuum_step_hafnia_less_silica_eV": -0.827, "slab_gap_eV": 2.806, "highest_filled_state_shares": {"Si": 0.0, "O": 0.95, "Hf": 0.04, "Ti": 0.0, "Y": 0.0}, "lowest_empty_state_shares": {"Si": 0.01, "O": 0.21, "Hf": 0.02, "Ti": 0.76, "Y": 0.0}, "threshold_shift_V": -0.439, "largest_force_left_eV_per_angstrom": 0.072, "dopants": {"Ti": {"effective_coordination_number": 4.76, "oxygen_bond_angstrom": 1.901, "share_of_its_oxygens_on_Si": 0.26, "share_of_its_oxygens_on_Hf": 0.78}, "Y": {"effective_coordination_number": 5.86, "oxygen_bond_angstrom": 2.306, "share_of_its_oxygens_on_Si": 0.08, "share_of_its_oxygens_on_Hf": 1.0}}, "Si_O_Si_bridges": 40, "oxygens_on_one_Si": 16, "O_O_bonds": 0}, "structure_from_the_learned_potentials": {"cell_angstrom": [10.5, 10.5, 29.0], "elements": "Si O Si O O O O O O Si O O Si O O O Si O O O Si O O O Si O O O O O Si O Si Si Si Si Si Si O O O O O Si Si O O O Si O O Si O Si Si O O Si O Si O O O O Si O O O O O Si O O O O Hf O O O O Hf O O Hf O Hf Hf O O O O O Hf O Hf O Hf O Hf Hf Hf O Hf O Hf O Hf O Hf O O Hf O O Hf O Hf O O O O O O Hf Hf Hf Hf O O O O Hf O O O O O O O O O Hf O O Ti Ti O O Ti O O O Ti O O Ti O O O O Ti O O O Y O Y", "tags": "11010110011110111000000011111010111100011100100100101001100110111001000112222112122212121111211211121212221122211211221112111221122222221111221211111111111111111111111", "positions_angstrom": [[9.07, 7.468, 16.277], [5.07, 7.546, 17.626], [9.562, 9.841, 6.528], [0.763, 5.682, 10.62], [8.583, 8.67, 5.92], [9.59, 6.353, 15.217], [2.125, 0.948, 12.903], [3.155, 3.699, 8.084], [9.185, 4.072, 5.824], [4.634, 4.071, 10.763], [2.121, 10.074, 10.46], [7.494, 5.86, 12.828], [8.251, 7.122, 9.212], [2.905, 9.26, 7.816], [3.765, 8.097, 10.101], [5.555, 5.001, 11.78], [2.508, 8.873, 9.39], [1.441, 1.63, 7.519], [7.373, 2.01, 6.003], [2.531, 6.176, 7.533], [7.741, 3.559, 6.455], [5.068, 5.57, 7.813], [2.299, 7.861, 5.593], [6.284, 1.317, 8.275], [2.34, 10.024, 12.097], [1.297, 3.113, 9.819], [9.548, 6.345, 8.526], [7.65, 3.004, 12.66], [0.593, 0.97, 15.534], [8.574, 0.166, 7.545], [8.748, 2.6, 11.439], [7.752, 3.458, 8.11], [4.299, 8.084, 11.652], [6.86, 2.564, 9.123], [6.63, 6.274, 11.535], [7.612, 1.963, 13.96], [7.122, 0.737, 7.018], [2.515, 6.272, 5.916], [0.587, 4.054, 7.539], [3.936, 9.569, 12.259], [2.385, 8.8, 15.452], [3.7, 5.187, 10.004], [2.121, 0.061, 5.615], [1.067, 1.28, 5.95], [0.009, 5.014, 15.28], [4.037, 5.784, 5.439], [10.129, 0.573, 5.616], [1.249, 7.867, 9.354], [3.575, 5.255, 8.368], [0.416, 9.106, 7.04], [5.637, 3.413, 9.703], [7.108, 8.424, 6.619], [7.514, 7.313, 16.662], [5.492, 5.781, 6.253], [1.964, 9.177, 6.49], [9.274, 7.764, 10.366], [4.019, 2.886, 11.658], [1.657, 3.068, 8.255], [7.347, 8.009, 8.179], [0.665, 4.072, 10.986], [7.24, 6.158, 10.05], [6.373, 9.893, 6.46], [4.285, 1.171, 14.552], [9.527, 3.918, 10.957], [0.062, 6.875, 9.757], [0.985, 2.749, 5.241], [1.237, 5.369, 5.368], [7.819, 1.992, 10.284], [6.233, 7.219, 5.987], [6.572, 4.59, 5.927], [0.334, 4.105, 5.938], [6.199, 5.576, 15.08], [2.333, 2.913, 14.815], [2.339, 8.284, 21.938], [0.576, 3.351, 23.753], [4.088, 7.171, 22.225], [5.834, 5.764, 21.739], [9.029, 1.49, 14.527], [0.632, 1.84, 19.99], [7.592, 0.544, 23.69], [4.038, 3.045, 18.51], [4.084, 3.355, 23.752], [0.583, 0.542, 23.696], [4.082, 1.92, 22.227], [6.985, 3.115, 14.978], [0.588, 7.168, 22.232], [9.319, 0.36, 16.311], [7.58, 3.354, 23.749], [6.813, 9.691, 19.198], [9.578, 9.774, 18.122], [0.575, 7.03, 20.082], [1.35, 3.573, 12.359], [9.33, 4.504, 23.326], [10.041, 3.915, 14.232], [5.701, 8.012, 19.517], [2.326, 0.507, 21.742], [2.26, 7.409, 14.046], [3.809, 4.429, 19.786], [0.761, 3.094, 18.105], [2.33, 4.503, 23.327], [2.391, 5.782, 19.62], [5.832, 3.035, 21.932], [9.521, 0.642, 19.61], [4.081, 5.795, 23.693], [0.578, 1.917, 22.225], [4.094, 8.603, 23.753], [5.813, 10.454, 15.237], [2.472, 1.715, 18.026], [5.833, 4.505, 23.321], [7.588, 8.604, 23.751], [5.839, 8.288, 21.93], [0.391, 2.196, 13.713], [7.262, 0.862, 16.368], [9.331, 5.764, 21.746], [2.56, 0.25, 19.651], [2.552, 4.194, 17.455], [9.341, 9.756, 23.322], [9.342, 8.285, 21.938], [3.792, 6.671, 15.6], [0.635, 4.543, 19.416], [7.439, 7.039, 20.014], [0.593, 8.6, 23.759], [5.924, 8.533, 14.786], [0.602, 8.406, 18.605], [3.404, 4.614, 15.651], [7.583, 1.92, 22.221], [5.841, 9.753, 23.322], [7.703, 4.058, 17.917], [4.055, 1.692, 20.119], [5.836, 0.511, 21.739], [7.579, 5.796, 23.699], [7.588, 7.171, 22.226], [4.085, 0.544, 23.695], [2.329, 3.032, 21.941], [9.337, 0.51, 21.735], [2.324, 5.759, 21.743], [9.388, 8.935, 15.692], [6.715, 0.706, 13.609], [4.997, 3.777, 16.791], [2.232, 7.118, 18.002], [0.582, 5.792, 23.704], [2.34, 9.753, 23.327], [7.655, 1.484, 20.118], [9.33, 3.038, 21.933], [3.504, 2.436, 13.388], [3.358, 8.285, 17.0], [9.786, 7.085, 17.715], [4.403, 9.909, 16.651], [6.765, 2.961, 17.007], [5.786, 1.926, 18.292], [9.814, 1.616, 12.103], [4.515, 3.96, 13.994], [5.887, 7.163, 15.906], [1.541, 5.618, 14.865], [1.5, 8.826, 12.827], [6.428, 4.554, 13.688], [10.494, 4.32, 16.732], [5.87, 7.699, 11.638], [0.728, 9.795, 20.038], [2.143, 9.61, 17.883], [5.944, 0.633, 19.73], [4.344, 9.739, 19.673], [3.986, 7.093, 20.139], [9.654, 1.804, 17.848], [9.098, 5.688, 19.371], [3.575, 7.021, 12.657], [2.618, 0.578, 15.966]]}, "structure_after_r2SCAN": {"cell_angstrom": [10.5, 10.5, 29.0], "elements": "Si O Si O O O O O O Si O O Si O O O Si O O O Si O O O Si O O O O O Si O Si Si Si Si Si Si O O O O O Si Si O O O Si O O Si O Si Si O O Si O Si O O O O Si O O O O O Si O O O O Hf O O O O Hf O O Hf O Hf Hf O O O O O Hf O Hf O Hf O Hf Hf Hf O Hf O Hf O Hf O Hf O O Hf O O Hf O Hf O O O O O O Hf Hf Hf Hf O O O O Hf O O O O O O O O O Hf O O Ti Ti O O Ti O O O Ti O O Ti O O O O Ti O O O Y O Y", "tags": "11010110011110111000000011111010111100011100100100101001100110111001000112222112122212121111211211121212221122211211221112111221122222221111221211111111111111111111111", "positions_angstrom": [[8.793, 7.869, 16.146], [4.863, 8.1, 17.595], [9.562, 9.841, 6.528], [0.777, 5.736, 10.563], [8.583, 8.67, 5.92], [9.581, 6.928, 15.067], [1.927, 1.175, 12.785], [3.155, 3.699, 8.084], [9.185, 4.072, 5.824], [4.623, 4.176, 10.721], [2.019, 10.241, 10.343], [7.201, 6.165, 12.983], [8.25, 7.182, 9.249], [2.905, 9.26, 7.816], [3.663, 8.223, 10.164], [5.441, 5.213, 11.718], [2.446, 8.97, 9.384], [1.441, 1.63, 7.519], [7.373, 2.01, 6.003], [2.531, 6.176, 7.533], [7.741, 3.559, 6.455], [5.068, 5.57, 7.813], [2.299, 7.861, 5.593], [6.284, 1.317, 8.275], [2.183, 10.272, 11.993], [1.291, 3.131, 9.817], [9.512, 6.37, 8.55], [7.505, 3.303, 12.535], [0.301, 1.206, 15.425], [8.574, 0.166, 7.545], [8.644, 2.748, 11.442], [7.752, 3.458, 8.11], [4.184, 8.331, 11.708], [6.84, 2.584, 9.12], [6.504, 6.515, 11.572], [7.384, 2.417, 13.91], [7.122, 0.737, 7.018], [2.515, 6.272, 5.916], [0.587, 4.054, 7.539], [3.786, 9.841, 12.213], [2.102, 9.309, 15.4], [3.652, 5.26, 9.981], [2.121, 0.061, 5.615], [1.067, 1.28, 5.95], [-0.162, 5.476, 15.092], [4.037, 5.784, 5.439], [10.129, 0.573, 5.616], [1.216, 7.936, 9.32], [3.575, 5.255, 8.368], [0.416, 9.106, 7.04], [5.659, 3.5, 9.702], [7.108, 8.424, 6.619], [7.284, 7.334, 16.392], [5.492, 5.781, 6.253], [1.964, 9.177, 6.49], [9.293, 7.842, 10.362], [3.951, 3.001, 11.565], [1.657, 3.068, 8.255], [7.347, 8.009, 8.179], [0.646, 4.139, 10.928], [7.218, 6.308, 10.153], [6.373, 9.893, 6.46], [4.027, 1.525, 14.435], [9.517, 3.985, 10.891], [0.055, 6.935, 9.738], [0.985, 2.749, 5.241], [1.237, 5.369, 5.368], [7.793, 2.031, 10.287], [6.233, 7.219, 5.987], [6.572, 4.59, 5.927], [0.334, 4.105, 5.938], [5.395, 5.956, 14.987], [2.056, 3.184, 14.775], [2.014, 8.935, 21.892], [0.251, 4.002, 23.707], [3.763, 7.821, 22.178], [5.508, 6.415, 21.692], [8.768, 2.159, 14.665], [0.268, 2.497, 19.954], [7.267, 1.195, 23.643], [3.711, 3.595, 18.408], [3.759, 4.006, 23.705], [0.257, 1.193, 23.649], [3.756, 2.57, 22.18], [6.632, 3.564, 14.86], [0.263, 7.819, 22.185], [8.995, 0.818, 16.286], [7.254, 4.004, 23.702], [6.514, 10.284, 19.164], [9.233, 10.313, 18.104], [0.214, 7.657, 20.036], [1.348, 3.696, 12.325], [9.005, 5.154, 23.28], [9.906, 4.413, 13.987], [5.403, 8.616, 19.492], [2.001, 1.158, 21.695], [2.053, 7.833, 14.06], [3.467, 5.06, 19.593], [0.472, 3.674, 18.002], [2.005, 5.153, 23.28], [2.077, 6.425, 19.602], [5.506, 3.686, 21.885], [9.215, 1.252, 19.556], [3.755, 6.445, 23.646], [0.253, 2.568, 22.178], [3.769, 9.254, 23.706], [5.532, 10.903, 15.192], [2.143, 2.246, 18.003], [5.508, 5.155, 23.274], [7.262, 9.254, 23.704], [5.513, 8.938, 21.883], [0.158, 2.56, 13.794], [6.941, 1.349, 16.35], [9.006, 6.414, 21.699], [2.268, 0.831, 19.615], [2.266, 4.613, 17.209], [9.016, 10.406, 23.276], [9.016, 8.936, 21.891], [3.442, 7.21, 15.689], [0.353, 5.184, 19.25], [7.143, 7.662, 19.969], [0.267, 9.251, 23.712], [5.659, 8.956, 14.815], [0.283, 9.008, 18.54], [3.249, 5.06, 15.494], [7.258, 2.57, 22.174], [5.516, 10.403, 23.275], [7.392, 4.481, 17.828], [3.726, 2.321, 20.075], [5.51, 1.162, 21.692], [7.254, 6.447, 23.652], [7.262, 7.821, 22.179], [3.759, 1.195, 23.648], [2.004, 3.682, 21.895], [9.011, 1.161, 21.688], [1.999, 6.41, 21.696], [8.845, 9.403, 15.659], [6.589, 1.079, 13.628], [4.719, 4.185, 16.69], [1.908, 7.683, 17.971], [0.257, 6.443, 23.657], [2.014, 10.404, 23.28], [7.342, 2.111, 20.062], [9.005, 3.688, 21.886], [3.142, 2.716, 13.206], [3.069, 8.802, 16.945], [9.485, 7.643, 17.623], [4.124, 10.413, 16.622], [6.47, 3.369, 16.952], [5.438, 2.422, 18.242], [9.647, 1.794, 12.234], [4.144, 4.249, 13.796], [5.57, 7.576, 15.895], [1.404, 5.977, 14.715], [1.324, 9.075, 12.688], [5.986, 4.922, 13.695], [10.201, 4.772, 16.53], [5.754, 7.94, 11.628], [0.416, 10.42, 19.967], [1.862, 10.158, 17.843], [5.637, 1.226, 19.706], [4.047, 10.345, 19.653], [3.66, 7.727, 20.094], [9.418, 2.307, 17.744], [8.824, 6.322, 19.368], [3.489, 7.339, 12.8], [2.358, 1.093, 15.943]]}, "run_times": ["melt and quench of 2 cells with the learned potential PET-MAD, 64 runs (167 atoms): 3,027 to 7,310 s each on 4 vCPUs (AMD EPYC, Intel Xeon).", "r²SCAN relaxation, 128 runs (167 atoms): 113 to 884 s each on 16 vCPUs (AMD EPYC, Intel Xeon).", "HSE06 single point, 4 runs (167 atoms): 478 to 940 s each on 16 vCPUs (AMD EPYC, Intel Xeon)."]}